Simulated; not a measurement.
{"formula": "Ba2LaRuO6", "space_group": "R-3", "property": "magnetocrystalline anisotropy and orbital moments", "method": {"name": "r²SCAN with spin–orbit coupling, in the projected form, by second variation", "program": "dft", "known_error": "On insulators with first-row d³ or high-spin d⁵ ions in our tests, it missed the measured anisotropy by up to 0.35 meV per magnetic atom. On eight of those in the DFT code, second variation missed by up to 0.13 meV, which was half of that crystal's measured value, and gave the wrong sign for one with a tiny anisotropy. r²SCAN has no unique form for spins that can tilt. On 60 random magnets with small cells, in the DFT code but with older PAW data and coarser k-meshes, the spin–orbit part in its multicollinear form, which we trust less, differed from the projected form's by a median of 21%, and had the other sign for 6. In the projected form, second variation came within 10% of self-consistent runs for 56 of the 58 of those that had both."}, "notes": ["These values belong to the calculated collinear order, which may well not be the real one, and another order would have others.", "With 4d and 5d ions we have set three insulators against measurements, whose sizes are uncertain by a factor of two or three. For SrRu₂O₆ and NaOsO₃ r²SCAN gave the measured easy axis, but a smaller size, by up to about five times, or fifteen with canting left out. For (NH₄)₂ReF₆, with rubidium standing in for its ammonium, it gave about twice the size that a powder's susceptibility suggests, and the other sign.", "The anisotropy is for 0 K, and includes the dipolar energy. We haven't tested the orbital moments against measurements.", "The remaining notes are on the crystal's structure and ground state.", "A measured crystal that otherwise matches it is reported with a distortion to a lower symmetry, which the calculated one lacks.", "r²SCAN can choose the wrong magnetic order, or give one to a crystal that really has none."], "caution": "Some of these results are doubtful; see the notes after them.", "values": {"anisotropy_constant_MJ_per_m3": 0.091, "anisotropy_energy_meV_per_magnetic_atom": 0.089, "easy_axis": "[0.57 −0.08 1]", "hard_axis": "[0.73 1 −0.01]", "direction_is_clear_of_the_known_error": false, "orbital_moments_μB": {"spins along [0.57 −0.08 1]": {"Ru": -0.018, "O": 0.004}, "spins along [1 −0.39 −0.13]": {"Ru": -0.017, "O": 0.004}}}, "structure": {"cell": {"a": 6.085, "c": 14.678}, "sites": [["Ba", "6c", 0, 0, 0.2519], ["La", "3a", 0, 0, 0], ["Ru", "3b", 0, 0, 0.5], ["O", "18f", 0.0334, 0.4721, 0.2434]], "relaxed_in": "r²SCAN", "starting_structure": "a calculated one from the Materials Project"}, "ground_state": {"method": "r²SCAN", "program": "dft", "energy_above_hull_meV_per_atom": 0, "magnetic_order": "antiferromagnetic"}, "notes_on_the_results": {"notes": ["In the calculated order, spins are opposed in 2/3 of the Ru–Ru pairs at 6.02 Å and in 2/3 at 6.09 Å. The real crystal's pattern can be another.", "Spin–orbit coupling is added to the collinear state by second variation. In r²SCAN the spin moments within atomic spheres are Ru ±1.61, O ±0.10 μB. Without spin–orbit coupling, and on a rough k-mesh, the gap is about 1.2 eV.", "The easiest direction comes out as [0.57 −0.08 1]. Spins along [1 −0.39 −0.13] cost 0.089 meV per magnetic atom more, and along [0.73 1 −0.01], the hardest, 0.138. The barrier between the first two is K = 0.091 MJ/m³. In our tests on insulators semilocal functionals have missed by as much as this K, so which direction is easiest is in some doubt. The order has less symmetry than the crystal, and this is for the domain whose spins are reversed by the shortest step along [211] and kept by that along [1 −1 −1].", "In meV per magnetic atom, the energy along [1 −0.39 −0.13] less that along [0.57 −0.08 1] is made of +0.091 from spin–orbit coupling in second variation and −0.002 from the dipolar fields between the atoms (without a sample's shape). Half the change in each element's spin–orbit energy is Ba −0.004, La +0.008, Ru +0.085, O +0.004. That splits what two elements cause together equally between them, and would add up to the first part if second order were exact.", "Orbital moments are means over a site's atoms, projected on orthogonalised (Löwdin) atomic orbitals, in second variation, and positive where parallel to the atom's spin.", "The dipolar part is summed over the spin density of the run without spin–orbit coupling. It leaves out each atom's field on itself, taking an atom to be all the points that lie nearest to it.", "In its projected form, r²SCAN sees the spin density only along the direction that is being tested, so a tilt of the spins away from that direction has no exchange field.", "The finest k-mesh has 256 points, with a smearing of 0.05 eV. The directions are compared by their free energies at that smearing. The PAW data and the cutoff, of 594 eV, are the defaults of the DFT code.", "The remaining notes are on the crystal's structure and ground state.", "Without a U, the gap in r²SCAN of a compound with moments on an open d shell can be several times too narrow.", "The ground state leaves out spin–orbit coupling, which is strong on Ru, and can change or remove the moments, and with them the order and any gap."]}, "run_times": {"this_property": ["r²SCAN single point (20 atoms, 32 k-points, spin-polarised): 28 s on 4 vCPUs (Intel Xeon).", "NumPy and SciPy, dipolar sum over the spin density: 13 s on 4 vCPUs (Intel Xeon).", "r²SCAN single point with force-theorem magnetic anisotropy, continued from the converged state, 2 runs (20 atoms, 32 k-points, spin-polarised): 74 s and 5.7 min (256-point k-mesh for the non-self-consistent bands) on 4 vCPUs (Intel Xeon).", "Together these used 30 vCPU-minutes."]}}